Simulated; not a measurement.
{"formula": "NaSn2Sb2", "space_group": "R-3m", "property": "Mössbauer parameters", "of": {"nucleus": "121Sb"}, "method": {"name": "r²SCAN+rVV10", "program": "dft", "known_error": "In our tests its isomer shifts missed 16 measured ones by 0.5 mm/s on average, and its quadrupole couplings missed 83 measured ones of various elements, three of them Sb's, by 10% in the median."}, "notes": ["The parameters are for atoms at rest. Velocities are for the γ ray of 37.13 keV. The coupling is eQVzz, for the ground level's tabulated quadrupole moment Q of −543 mb (Stone, IAEA, INDC(NDS)-0833, 2021).", "The isomer shift is against InSb, from the density at the nucleus by a straight line that is fitted to the measured shifts of 16 sites. In our tests that line put InSb itself at +0.47 mm/s, and not at zero. How well it ranks similar crystals hasn't been tested.", "Spin–orbit coupling is left out, which can move the gradients at and beside Sn and Sb. In our tests it moved some heavy elements' by next to nothing, and Bi's in Bi₂Se₃ by over half."], "caution": "The crystal's structure or ground state is in some doubt; see the notes after the results.", "structure": {"cell": {"a": 4.28, "c": 28.565}, "sites": [["Na", "3a", 0, 0, 0], ["Sn", "6c", 0, 0, 0.2067], ["Sb", "6c", 0, 0, 0.4081]], "relaxed_in": "r²SCAN+rVV10", "starting_structure": "a calculated one, made by putting other elements into a structure from the Materials Project or the Crystallography Open Database and relaxing it with the learned potential PET-OMat"}, "values": {"sites": {"Sb": {"isomer_shift_mm_per_s": -0.45, "quadrupole_coupling_mm_per_s": 2.91, "Vzz_1e21_V_per_m2": -6.65, "asymmetry": 0, "Vzz_axis": "along c"}}}, "ground_state": {"method": "r²SCAN+rVV10", "program": "dft", "energy_above_hull_meV_per_atom": 6, "magnetic_order": "none"}, "notes_on_the_results": {"notes": ["By Löwdin's projections, Sb's valence shell holds 1.66 s and 3.65 p electrons, of which the p orbital along the axis of Vzz holds 1.32 electrons, and the two across it 1.16 each on average. These counts move charge from anions to cations, so they compare only between sites with like neighbours, and to about 0.03 electron. In our tests an imbalance of under 0.2 electron followed the gradient poorly. In a few test crystals an s electron was worth about −19 mm/s of shift, and a p electron +1.", "The remaining notes are on the crystal's structure and ground state.", "The crystal lies 6 meV per atom above another structure of this formula, one from our own calculations in space group R-3m too but with its atoms arranged differently."]}, "run_times": {"this_property": ["r²SCAN+rVV10 single point with electric field gradients (5 atoms, 3,200 k-points): 8 s on 16 vCPUs (AMD EPYC).", "r²SCAN+rVV10 single point with electric field gradients (5 atoms, 1,350 k-points): 10 s on 4 vCPUs (AMD EPYC).", "r²SCAN+rVV10 single point (5 atoms, 722 k-points): 9 s on 4 vCPUs (AMD EPYC).", "Together these used 3.4 vCPU-minutes."]}}